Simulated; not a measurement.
{"formula": "Ti3MoCo2", "space_group": "P4/mmm", "property": "electric field gradients and quadrupole couplings", "method": {"name": "r²SCAN", "program": "dft", "known_error": "In our tests on 74 crystals, none a known magnet or with a U, 83 quadrupole couplings lay typically 10% from the measured ones, but small ones can be far off, and in four salts with nearly degenerate d orbitals Fe's Mössbauer splittings were mostly 1.6 to 3 times too large."}, "notes": ["The gradients are for atoms at rest. Vzz is the tensor's principal value of largest size. A coupling is the size of eQVzz/h, for the isotope's tabulated quadrupole moment Q (Stone, IAEA, INDC(NDS)-0833, 2021). A site's number counts its element's sites in the structure's order.", "The gradients are those of the magnetic state, whose order, uneven filling of the orbitals or slight distortion can give a site a gradient or an asymmetry that the structure's symmetry forbids. Where it makes a site's atoms differ, the largest is given. An NQR line leaves out the hyperfine field of that order, which would split it.", "The remaining notes are on the crystal's structure and ground state.", "r²SCAN puts the magnetic metals Cr, Fe and Co too low in energy beside many of their compounds, so one that has been made can seem unstable, most of all where that element is among its competing phases.", "r²SCAN can give a metal moments that are too large, or that the real one lacks, and can choose the wrong order."], "caution": "Some of these results are doubtful; see the notes after them.", "structure": {"cell": {"a": 3.062, "c": 9.047}, "sites": [["Ti", "1a", 0, 0, 0], ["Ti", "2g", 0, 0, 0.3275], ["Mo", "1d", 0.5, 0.5, 0.5], ["Co", "2h", 0.5, 0.5, 0.1575]], "relaxed_in": "r²SCAN", "starting_structure": "a calculated one from the Alexandria database"}, "values": {"sites": {"Ti1": {"Vzz_1e21_V_per_m2": 1.25, "asymmetry": 0.0, "isotope": "49Ti", "quadrupole_coupling_size_MHz": 7.46, "highest_NQR_line_MHz": 1.6}, "Ti2": {"Vzz_1e21_V_per_m2": 0.96, "asymmetry": 0.0, "isotope": "49Ti", "quadrupole_coupling_size_MHz": 5.71, "highest_NQR_line_MHz": 1.22}, "Mo": {"Vzz_1e21_V_per_m2": 5.77, "asymmetry": 0.0, "isotope": "95Mo", "quadrupole_coupling_size_MHz": 3.07, "highest_NQR_line_MHz": 0.921}, "Co": {"Vzz_1e21_V_per_m2": -2.68, "asymmetry": 0.0, "Vzz_axis": "along c (towards a neighbouring Co)", "isotope": "59Co", "quadrupole_coupling_size_MHz": 27.2, "highest_NQR_line_MHz": 5.83}}}, "ground_state": {"method": "r²SCAN", "program": "dft", "energy_above_hull_meV_per_atom": 37, "magnetic_order": "antiferromagnetic"}, "notes_on_the_results": {"notes": ["By Löwdin's projections, Co's d orbitals hold 7.81 electrons, and dxy + dx²−y² − (dxz + dyz)/2 − dz² is −0.02, with z along the axis of Vzz. These counts move charge from anions to cations, so they compare only between sites with like neighbours, and to about 0.03 electron. A positive imbalance makes Vzz more positive, but uneven p orbitals, which aren't counted, often outweigh it.", "At Ti1, Ti2 and Mo, a coarser mesh of k-points may change the gradient by up to a quarter, or by 0.04 × 10²¹ V/m² where it is small."]}, "run_times": {"this_property": ["r²SCAN single point with electric field gradients, 2 runs (12 atoms, spin-polarised): 38 s (512 k-points) and 60 s (1,156 k-points) on 16 vCPUs (AMD EPYC).", "r²SCAN single point (12 atoms, 512 k-points, spin-polarised): 39 s on 16 vCPUs (AMD EPYC).", "Together these used 37 vCPU-minutes."]}}